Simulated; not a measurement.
{"formula": "Ba2Cu2Al3", "space_group": "C2/m", "property": "orbital make-up of the electronic states", "method": {"name": "r²SCAN, with Löwdin's projections of the states", "program": "our DFT code", "known_error": "In our tests on 61 crystals, our DFT code and VASP agreed within 0.05 eV on a centre and 1 point on a share nine times in ten, but another choice of orbitals often changes a share by 10 to 60% of itself, and typically moves a centre by 0.1 eV, or by 0.3 for an early metal's d and 0.7 for a metal's p."}, "notes": ["Our DFT code projects the states on free atoms' orbitals, made orthogonal by Löwdin's method, and our own script averages over energy, so counts and shares are approximate.", "A shell's centre is the mean energy of the middle 80% of its filled states, over all its element's atoms, and its marks are the means around their 10% and 90% points. Its count includes its share of the bonds, so a formally empty shell has one too.", "Energies are from the Fermi level, and states are counted down to −12 eV, or −17 for Ba 5p and Al 3p. A shell may have gaps between its marks, so its centre is a mean and needn't be a level. Weight in a distant band can pull a mark far out, and the centre too.", "Densities of states are of both spins, and are converged to about 5%, except beside narrow peaks and in dips. Those at the Fermi level are averaged over about 0.1 eV, so beside a steep edge they take in its tail.", "The rest of the states lies in shells that aren't named, such as most elements' outer s, or in no orbital, as between the atoms. Most metals' empty p shells aren't projected on, so their neighbours' counts and shares take in part of that weight.", "The empty d shell of Ba is projected on for the shares, and not for the counts.", "The d shell of Ba is wide enough to take in part of the neighbours' states, so its weight at the Fermi level can be too high.", "These states are calculated without spin–orbit coupling, which would split Ba 5p."], "values": {"filled_shells": {"Ba 5p": {"electrons_per_atom": 5.9, "centre_eV": -14.09, "lower_mark_eV": -14.9, "upper_mark_eV": -13.5}, "Cu 3d": {"electrons_per_atom": 9.7, "centre_eV": -3.46, "lower_mark_eV": -4.2, "upper_mark_eV": -2.8}, "Al 3p": {"electrons_per_atom": 2.8, "centre_eV": -2.6, "lower_mark_eV": -6.7, "upper_mark_eV": -0.5}}, "states_at_the_fermi_level_per_eV_per_atom": 0.44, "mean_states_per_eV_per_atom_in_ranges_from_the_fermi_level": {"−1.5 to 0 eV": 0.51, "−0.3 to 0 eV": 0.41, "0 to 0.3 eV": 0.53, "0 to 1.5 eV": 0.54}, "shares_at_the_fermi_level_percent": {"Ba 5d": 47, "Al 3p": 32, "Cu 3d": 5, "the rest": 16}, "states_at_the_fermi_level_per_eV_per_atom_of_its_element": {"Ba 5d": 0.73, "Cu 3d": 0.079, "Al 3p": 0.33}}, "structure": {"cell": {"a": 12.31, "b": 4.223, "c": 7.857, "beta": 126.64}, "sites": [["Ba", "4i", 0.3662, 0, 0.2365], ["Cu", "4i", 0.3811, 0, 0.7981], ["Al", "2a", 0, 0, 0], ["Al", "4i", 0.1617, 0, 0.4287]], "relaxed_in": "r²SCAN", "starting_structure": "a calculated one from the Alexandria database"}, "ground_state": {"method": "r²SCAN", "program": "our DFT code", "energy_above_hull_meV_per_atom": 52, "magnetic_order": "none"}, "notes_on_the_results": {"notes": ["Within 1.5 eV of the Fermi level the density of states, per eV and atom and averaged over about 0.1 eV, is highest (0.76) at +1.05 eV. Within 1.5 eV of the Fermi level it is lowest (0.36) at +0.75 eV."]}, "run_times": {"this_property": ["Our DFT code, r²SCAN single point with density of states, 2 runs (7 atoms, 10×10×10 k-mesh, 18×18×18 k-mesh for the density of states): 73 to 76 s each on 16 vCPUs (AMD EPYC).", "Of these, the runs added for the analysis of the shells (methods run: r²SCAN) used 19 vCPU-minutes.", "Of these, the runs added for the analysis of the Fermi level (methods run: r²SCAN) used 20 vCPU-minutes.", "A calculation may also rest on runs that weren't added for it."]}}